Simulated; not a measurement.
{"material": "Fd-3m MgCu₂(100) on Pnma GeSe(001)", "family": "metals on semiconductors and insulators", "design": {"substrate": "GeSe", "film": "MgCu2", "fit": 1}, "method": "One abrupt interface between two stoichiometric slabs in vacuum, at 0 K, with the film strained to the substrate. Indices are on the axes of each space group's standard setting. Each crystal was relaxed beforehand in r²SCAN+rVV10 in VASP. The learned potential PET-MAD ranked its faces and endings, and with D3 chose the arrangement, and but for magnetic metals and some other magnets set the film's thinning and inner displacements and each slab's far face, which DFT holds as they are. r²SCAN+rVV10 in our DFT code (PAW, 480 eV, dipole correction) relaxed up to 6 Å on each side of the interface, and the same atoms of each slab alone, for up to three pairs of endings. The values are those of the pair with the highest work of separation less the cost of its two cuts, which is the potential's less what the bare slabs gain in DFT. Band edges are those of the unstrained bulk crystals in HSE06, plus any spin–orbit shift from r²SCAN in VASP, lined up by the atoms' potentials in each slab's middle, and followed to the interface along any field there.", "check_against_measurements": {"summary": "The barriers were compared with published measurements on 249 pairs, whatever face was measured and with a pair's two barriers related by its measured gap, and were 0.45 eV off for electrons and 0.53 for holes (root mean square), with the largest misses on wide gaps. Their differences between two substrates under one metal beat predicting none, though for electrons only narrowly without the gaps of over 5 eV, but those between two metals on one substrate didn't: they were 0.44 eV off against 0.38, though 70% of those measured at 0.2 eV or more had the right sign. The works were compared with those of 62 pairs, mostly from liquid drops on ceramics or glass and then raised by 28% (the median by which the solid metals' calculated surface energies exceed their liquids' measured surface tensions), and were 0.76 J/m² too high on average, most of all on nitrides, SiC and diamond, and their differences were worse than predicting none (1.04 against 0.54 J/m²). The dipole is unchecked. Where two metals' barriers were calculated to differ by 0.65 eV or more, the measured difference was typically a third of that, so a ranking of metals is the calculation's, and may not hold in real contacts. The 25 electron barriers that were calculated at 0.6 eV or less, with 1.5 eV or more for holes, were 0.5 eV too low on average. About a fifth of the library was added after this comparison: most of its magnets, ordered alloys and semimetals, every crystal of over 24 atoms, and those with Pr, Nd or a noble gas. Eleven electron barriers with those metals, seven of them Cr's, were then 0.77 eV off, or 0.43 without Cr on BN, which was 2.2 eV too low. Three more were stopped unfinished.", "properties": {"electron barrier": {"bar": "missed, with an error in a change of substrate of 0.63 eV, against a bar of 0.40 and 1.31 for predicting no change", "least_change_taken_as_resolved": "0.65 eV"}, "hole barrier": {"bar": "missed, with an error in a change of substrate of 0.80 eV, against a bar of 0.40 and 1.71 for predicting no change", "least_change_taken_as_resolved": "0.8 eV"}}, "failed": {"a barrier's change between two metals on one substrate": "an error of 0.44 eV, against a bar of 0.40 and 0.38 for predicting no change", "work of separation": "an error in a change of 1.04 J/m², against a bar of 0.45 and 0.54 for predicting no change"}}, "known_limit": "Against measurements of liquid metals on crystals with a gap, this method's works of separation did worse than predicting no change. They are those of ideal, clean faces, and can be many times the measured ones, above all on diamond, SiC and nitrides.", "warnings": ["Nothing tests how far the two crystals would react in time, or whether this interface could be grown. Other faces, endings or oxygen contents can give very different values."], "caution": "Some of these results are doubtful; see the notes after them.", "substrate": {"formula": "GeSe", "space_group": "Pnma", "lattice_lengths_A": [10.904, 3.785, 4.571], "face": "(001)", "cells_in_the_ending": 1, "outer_planes_before_relaxing": "Ge, Se₂ at 1.8 Å, Ge at 2.3 Å", "on_the_relaxed_bare_face": "each element's outermost atom lies at a depth of 0.0 Å for Ge and 1.2 Å for Se", "hse06_gap_eV": 1.33, "r2scan_rvv10_gap_without_spin_orbit_coupling_eV": 1.04, "spin_orbit_coupling_included": true, "bare_ionisation_energy_eV": 4.86, "bare_electron_affinity_eV": 3.52}, "film": {"formula": "MgCu2", "space_group": "Fd-3m", "lattice_lengths_A": [6.94, 6.94, 6.94], "face": "(100)", "cells_in_the_ending": 1, "outer_planes_before_relaxing": "Mg, Cu₂ at 0.9 Å, Mg at 1.7 Å, Cu₂ at 2.6 Å", "on_the_relaxed_bare_face": "each element's outermost atom lies at a depth of 0.0 Å for Mg and 0.8 Å for Cu", "note": "The lattice lengths are the unstrained crystal's, and the bare levels the strained film's.", "bare_work_function_eV": 3.72}, "fit": "5 cells of MgCu₂(100) on 3 of GeSe(001), with [031] along [100], in 123.8 Å² and 225 atoms; the film is strained by +3.5% and −0.6% in the plane and −1.2% along its normal", "values": {"electron_barrier_eV": 0.66, "hole_barrier_eV": 0.68, "work_of_separation_J_per_m2": 1.45, "shortest_distance_across_A": 2.28, "interface_dipole_eV": -0.47}, "standard_errors": {}, "definitions": {"electron_barrier_eV": "The substrate's conduction edge less the Fermi level.", "hole_barrier_eV": "The Fermi level less the substrate's valence edge.", "work_of_separation_J_per_m2": "The energy to part the interface into two relaxed slabs, with the film still strained.", "shortest_distance_across_A": "The shortest distance between an atom of the substrate and one of the film.", "interface_dipole_eV": "How far joining raises the film's levels against the substrate's, from where a common vacuum level puts them."}, "search": ["the learned potential PET-MAD, with D3's dispersion, relaxed 32 placings of 2 pairs of endings, and has a work of separation of 1.64 J/m² for this one", "GeSe ends, before relaxing and in one cell of its face, in Ge, Se₂ at 1.8 Å, Ge at 2.3 Å", "MgCu₂ ends, before relaxing and in one cell of its face, in Mg, Cu₂ at 0.9 Å, Mg at 1.7 Å, Cu₂ at 2.6 Å"], "other_endings": ["in the same DFT with MgCu₂ ending in Cu₂, Mg at 0.9 Å, Cu₂ at 1.7 Å, Mg at 2.6 Å, which ranks 0.32 J/m² behind: electron barrier 0.60 eV, hole barrier 0.73 eV, dipole +0.16 eV and work of separation 1.14 J/m², with a bare work function of 4.29 eV for MgCu₂ and Cu–Ge nearest across (its joined cell's furthest atom, of Ge, moved 2.88 Å; less sure, for a rearranged joined cell and the start of a reaction or of mixing)"], "bonding": "shortest distance across 2.28 Å (Cu–Ge, the film's atom first); contacts within 1.17 times their covalent radii and 0.7 Å of both atoms' shortest: Cu–Ge 4.8 per nm² at 2.28–2.51 Å, Cu–Se 4.8 per nm² at 2.40–2.87 Å, Mg–Se 8.9 per nm² at 2.55–2.89 Å, Mg–Ge 4.0 per nm² at 2.67–3.00 Å", "structure": {"cell_A": [[0.0, 10.904, 0.0], [-11.356, 0.0, 0.0], [0.0, 0.0, 48.0]], "symbols": "Ge Se Se Ge Ge Se Se Ge Ge Se Se Ge Ge Se Se Ge Ge Se Se Ge Ge Se Se Ge Ge Se Se Ge Ge Se Se Ge Ge Se Se Ge Ge Se Se Ge Ge Se Se Ge Ge Se Se Ge Ge Se Se Ge Ge Se Se Ge Ge Se Se Ge Ge Se Se Ge Ge Se Se Ge Ge Se Se Ge Ge Se Se Ge Ge Se Se Ge Ge Se Se Ge Ge Se Se Ge Ge Se Se Ge Ge Se Se Ge Ge Se Se Ge Ge Se Se Ge Ge Se Se Ge Ge Se Se Ge Ge Se Se Ge Ge Se Se Ge Cu Cu Mg Cu Cu Mg Cu Cu Mg Cu Cu Mg Cu Cu Mg Cu Cu Mg Cu Cu Mg Cu Cu Mg Cu Cu Mg Cu Cu Mg Cu Cu Mg Cu Cu Mg Cu Cu Mg Cu Cu Mg Cu Cu Mg Cu Cu Mg Cu Cu Mg Cu Cu Mg Cu Cu Mg Cu Cu Mg Cu Cu Mg Cu Cu Mg Cu Cu Mg Cu Cu Mg Cu Cu Mg Cu Cu Mg Cu Cu Mg Cu Cu Mg Cu Cu Mg Cu Cu Mg Cu Cu Mg Cu Cu Mg Cu Cu Mg Cu Cu Mg Cu Cu Mg", "substrate_atoms": 120, "positions_from_the_learned_potential_A": [[-4.73, 0.51, 6.67], [-6.62, 1.53, 8.03], [-4.73, 9.2, 7.95], [-6.63, 4.1, 8.49], [-6.63, 9.58, 9.63], [-4.73, 3.81, 10.16], [-6.62, 7.09, 10.24], [-4.73, 1.29, 10.81], [-4.73, 6.82, 11.94], [-6.62, 1.61, 12.5], [-4.73, 9.29, 12.6], [-6.62, 4.11, 13.08], [-6.62, 9.56, 14.3], [-4.73, 3.84, 14.78], [-6.62, 7.06, 14.89], [-4.73, 1.34, 15.37], [-4.73, 6.8, 16.59], [-6.62, 1.61, 17.07], [-4.73, 9.29, 17.17], [-6.62, 4.11, 17.65], [-6.62, 9.56, 18.87], [-4.73, 3.84, 19.35], [-6.62, 7.06, 19.46], [-4.73, 1.34, 19.94], [-4.73, 6.8, 21.16], [-6.62, 1.61, 21.64], [-4.73, 9.29, 21.74], [-6.62, 4.11, 22.22], [-6.62, 9.56, 23.45], [-4.73, 3.84, 23.93], [-6.66, 7.03, 24.03], [-4.86, 1.37, 24.48], [-4.71, 6.83, 25.67], [-6.65, 1.63, 26.31], [-4.69, 9.3, 25.93], [-7.03, 4.08, 27.15], [-6.39, 9.67, 27.74], [-4.76, 3.87, 28.31], [-6.7, 7.12, 28.25], [-4.83, 6.11, 29.42], [-0.95, 0.51, 6.67], [-2.84, 1.53, 8.03], [-0.95, 9.2, 7.95], [-2.84, 4.1, 8.49], [-2.84, 9.58, 9.63], [-0.95, 3.81, 10.16], [-2.84, 7.09, 10.24], [-0.95, 1.29, 10.81], [-0.94, 6.82, 11.94], [-2.84, 1.61, 12.5], [-0.95, 9.29, 12.6], [-2.84, 4.11, 13.08], [-2.84, 9.56, 14.3], [-0.95, 3.84, 14.78], [-2.84, 7.06, 14.89], [-0.95, 1.34, 15.37], [-0.95, 6.8, 16.59], [-2.84, 1.61, 17.07], [-0.95, 9.29, 17.17], [-2.84, 4.11, 17.65], [-2.84, 9.56, 18.87], [-0.95, 3.84, 19.35], [-2.84, 7.06, 19.46], [-0.95, 1.34, 19.94], [-0.95, 6.8, 21.16], [-2.84, 1.61, 21.64], [-0.95, 9.29, 21.74], [-2.84, 4.11, 22.22], [-2.84, 9.56, 23.45], [-0.95, 3.84, 23.93], [-2.75, 7.05, 24.01], [-0.9, 1.34, 24.51], [-0.9, 6.78, 25.74], [-2.88, 1.58, 26.16], [-0.87, 9.36, 26.4], [-2.75, 4.11, 26.71], [-2.8, 10.24, 27.71], [-1.13, 3.58, 28.56], [-2.77, 7.22, 28.85], [-1.51, 0.55, 29.7], [-8.52, 0.51, 6.67], [-10.41, 1.53, 8.03], [-8.52, 9.2, 7.95], [-10.41, 4.1, 8.49], [-10.41, 9.58, 9.63], [-8.52, 3.81, 10.16], [-10.41, 7.09, 10.24], [-8.52, 1.29, 10.81], [-8.52, 6.82, 11.94], [-10.41, 1.61, 12.5], [-8.52, 9.29, 12.6], [-10.41, 4.11, 13.08], [-10.41, 9.56, 14.3], [-8.52, 3.84, 14.78], [-10.41, 7.06, 14.89], [-8.52, 1.34, 15.37], [-8.52, 6.8, 16.59], [-10.41, 1.61, 17.07], [-8.52, 9.29, 17.17], [-10.41, 4.11, 17.65], [-10.41, 9.56, 18.87], [-8.52, 3.84, 19.35], [-10.41, 7.06, 19.46], [-8.52, 1.34, 19.94], [-8.52, 6.8, 21.16], [-10.41, 1.61, 21.64], [-8.52, 9.29, 21.74], [-10.41, 4.11, 22.22], [-10.41, 9.56, 23.45], [-8.52, 3.84, 23.93], [-10.42, 7.04, 24.04], [-8.47, 1.36, 24.59], [-8.53, 6.81, 25.73], [-10.37, 1.69, 26.33], [-8.5, 9.37, 26.3], [-10.42, 4.19, 27.32], [-10.36, 10.28, 27.78], [-7.49, 0.88, 29.83], [-10.56, 7.12, 29.73], [-8.71, 3.88, 29.23], [-4.53, 8.84, 41.33], [-6.69, 7.82, 41.33], [-4.47, 6.15, 40.69], [-6.18, 3.97, 39.77], [-7.31, 6.14, 39.77], [-5.61, 8.32, 38.9], [-5.61, 5.6, 38.08], [-3.34, 6.69, 38.08], [-7.88, 7.23, 37.23], [-5.04, 7.23, 36.39], [-3.9, 5.05, 36.39], [-6.74, 5.05, 35.53], [-4.46, 8.87, 34.71], [-6.75, 7.77, 34.72], [-4.45, 6.14, 33.89], [-6.21, 3.91, 33.02], [-7.38, 6.12, 33.03], [-5.64, 8.32, 32.22], [-5.59, 5.6, 31.53], [-3.38, 6.67, 31.33], [-7.99, 7.13, 30.47], [-11.34, 0.11, 41.33], [-2.14, 10.0, 41.33], [-11.28, 8.33, 40.69], [-1.63, 6.15, 39.77], [-2.77, 8.32, 39.77], [-1.06, 10.5, 38.9], [-1.06, 7.78, 38.08], [-10.15, 8.87, 38.08], [-3.34, 9.41, 37.23], [-0.5, 9.41, 36.39], [-10.72, 7.23, 36.39], [-2.19, 7.24, 35.53], [-11.29, 0.18, 34.7], [-2.22, 9.99, 34.68], [-11.28, 8.31, 33.88], [-1.62, 6.17, 32.95], [-2.75, 8.33, 32.98], [-1.02, 10.5, 32.24], [-1.03, 7.92, 31.3], [-10.17, 8.92, 31.3], [-3.29, 9.42, 30.48], [-2.26, 4.47, 41.33], [-4.42, 3.46, 41.33], [-2.2, 1.79, 40.69], [-3.91, 10.51, 39.77], [-5.04, 1.78, 39.77], [-3.34, 3.96, 38.9], [-3.33, 1.24, 38.08], [-1.06, 2.33, 38.08], [-5.61, 2.87, 37.23], [-2.77, 2.87, 36.39], [-1.63, 0.69, 36.39], [-4.46, 0.69, 35.51], [-2.18, 4.51, 34.69], [-4.46, 3.4, 34.7], [-2.19, 1.8, 33.85], [-3.96, 10.47, 32.94], [-4.99, 1.79, 32.93], [-3.3, 3.95, 32.18], [-3.27, 1.2, 31.25], [-1.03, 2.34, 31.23], [-5.73, 2.81, 30.51], [-9.07, 6.66, 41.33], [-11.23, 5.64, 41.33], [-9.01, 3.97, 40.69], [-10.72, 1.79, 39.77], [-0.5, 3.96, 39.77], [-10.15, 6.14, 38.9], [-10.15, 3.42, 38.08], [-7.88, 4.51, 38.08], [-1.07, 5.05, 37.23], [-9.58, 5.05, 36.39], [-8.45, 2.87, 36.39], [-11.28, 2.88, 35.52], [-9.04, 6.72, 34.69], [-11.29, 5.59, 34.68], [-9.03, 3.98, 33.9], [-10.68, 1.83, 32.96], [-0.49, 4.01, 32.88], [-10.16, 6.1, 32.2], [-10.06, 3.45, 31.26], [-7.86, 4.48, 31.33], [-1.11, 5.38, 30.34], [-6.8, 2.29, 41.33], [-8.96, 1.27, 41.33], [-6.74, 10.51, 40.69], [-8.45, 8.33, 39.77], [-9.58, 10.5, 39.77], [-7.88, 1.78, 38.9], [-7.88, 9.96, 38.08], [-5.61, 0.15, 38.08], [-10.15, 0.69, 37.23], [-7.31, 0.69, 36.39], [-6.17, 9.41, 36.39], [-9.01, 9.42, 35.52], [-6.71, 2.29, 34.7], [-9.02, 1.22, 34.69], [-6.74, 10.5, 33.88], [-8.41, 8.33, 32.96], [-9.62, 10.49, 32.99], [-7.94, 1.81, 32.27], [-7.84, 9.95, 31.35], [-5.6, 0.06, 31.26], [-10.13, 0.71, 30.42]], "relaxed_positions_A": [[-4.73, 0.51, 6.67], [-6.62, 1.53, 8.03], [-4.73, 9.2, 7.95], [-6.63, 4.1, 8.49], [-6.63, 9.58, 9.63], [-4.73, 3.81, 10.16], [-6.62, 7.09, 10.24], [-4.73, 1.29, 10.81], [-4.73, 6.82, 11.94], [-6.62, 1.61, 12.5], [-4.73, 9.29, 12.6], [-6.62, 4.11, 13.08], [-6.62, 9.56, 14.3], [-4.73, 3.84, 14.78], [-6.62, 7.06, 14.89], [-4.73, 1.34, 15.37], [-4.73, 6.8, 16.59], [-6.62, 1.61, 17.07], [-4.73, 9.29, 17.17], [-6.62, 4.11, 17.65], [-6.62, 9.56, 18.87], [-4.73, 3.84, 19.35], [-6.62, 7.06, 19.46], [-4.73, 1.34, 19.94], [-4.73, 6.8, 21.16], [-6.62, 1.61, 21.64], [-4.73, 9.29, 21.74], [-6.62, 4.11, 22.22], [-6.62, 9.56, 23.45], [-4.73, 3.84, 23.93], [-6.7, 7.02, 23.96], [-4.83, 1.36, 24.48], [-4.73, 6.84, 25.63], [-6.64, 1.64, 26.27], [-4.71, 9.32, 25.83], [-7.0, 4.06, 27.13], [-6.38, 9.64, 27.67], [-4.71, 3.89, 28.27], [-6.74, 7.1, 28.17], [-4.87, 6.13, 29.4], [-0.95, 0.51, 6.67], [-2.84, 1.53, 8.03], [-0.95, 9.2, 7.95], [-2.84, 4.1, 8.49], [-2.84, 9.58, 9.63], [-0.95, 3.81, 10.16], [-2.84, 7.09, 10.24], [-0.95, 1.29, 10.81], [-0.94, 6.82, 11.94], [-2.84, 1.61, 12.5], [-0.95, 9.29, 12.6], [-2.84, 4.11, 13.08], [-2.84, 9.56, 14.3], [-0.95, 3.84, 14.78], [-2.84, 7.06, 14.89], [-0.95, 1.34, 15.37], [-0.95, 6.8, 16.59], [-2.84, 1.61, 17.07], [-0.95, 9.29, 17.17], [-2.84, 4.11, 17.65], [-2.84, 9.56, 18.87], [-0.95, 3.84, 19.35], [-2.84, 7.06, 19.46], [-0.95, 1.34, 19.94], [-0.95, 6.8, 21.16], [-2.84, 1.61, 21.64], [-0.95, 9.29, 21.74], [-2.84, 4.11, 22.22], [-2.84, 9.56, 23.45], [-0.95, 3.84, 23.93], [-2.76, 7.05, 23.98], [-0.9, 1.34, 24.47], [-0.93, 6.84, 25.75], [-2.86, 1.66, 26.13], [-0.87, 9.45, 26.35], [-2.67, 4.19, 26.72], [-2.77, 10.41, 27.75], [-1.09, 3.54, 28.57], [-2.82, 7.24, 28.78], [-1.48, 0.43, 29.78], [-8.52, 0.51, 6.67], [-10.41, 1.53, 8.03], [-8.52, 9.2, 7.95], [-10.41, 4.1, 8.49], [-10.41, 9.58, 9.63], [-8.52, 3.81, 10.16], [-10.41, 7.09, 10.24], [-8.52, 1.29, 10.81], [-8.52, 6.82, 11.94], [-10.41, 1.61, 12.5], [-8.52, 9.29, 12.6], [-10.41, 4.11, 13.08], [-10.41, 9.56, 14.3], [-8.52, 3.84, 14.78], [-10.41, 7.06, 14.89], [-8.52, 1.34, 15.37], [-8.52, 6.8, 16.59], [-10.41, 1.61, 17.07], [-8.52, 9.29, 17.17], [-10.41, 4.11, 17.65], [-10.41, 9.56, 18.87], [-8.52, 3.84, 19.35], [-10.41, 7.06, 19.46], [-8.52, 1.34, 19.94], [-8.52, 6.8, 21.16], [-10.41, 1.61, 21.64], [-8.52, 9.29, 21.74], [-10.41, 4.11, 22.22], [-10.41, 9.56, 23.45], [-8.52, 3.84, 23.93], [-10.46, 7.07, 24.0], [-8.46, 1.35, 24.54], [-8.55, 6.78, 25.7], [-10.37, 1.7, 26.28], [-8.51, 9.37, 26.19], [-10.33, 4.08, 27.39], [-10.32, 10.3, 27.7], [-7.42, 0.82, 29.77], [-10.6, 7.21, 29.67], [-8.59, 3.58, 29.25], [-4.54, 8.86, 41.37], [-6.7, 7.84, 41.37], [-4.48, 6.17, 40.73], [-6.19, 3.99, 39.81], [-7.33, 6.16, 39.81], [-5.62, 8.35, 38.94], [-5.62, 5.62, 38.12], [-3.35, 6.71, 38.12], [-7.89, 7.26, 37.26], [-5.05, 7.26, 36.43], [-3.92, 5.08, 36.43], [-6.76, 5.06, 35.54], [-4.47, 8.88, 34.73], [-6.76, 7.79, 34.74], [-4.47, 6.16, 33.89], [-6.2, 3.93, 33.02], [-7.38, 6.15, 33.02], [-5.67, 8.34, 32.21], [-5.6, 5.62, 31.5], [-3.38, 6.71, 31.33], [-8.0, 7.16, 30.44], [-11.36, 0.14, 41.37], [-2.16, 10.02, 41.37], [-11.3, 8.35, 40.73], [-1.65, 6.17, 39.81], [-2.78, 8.34, 39.81], [-1.08, 10.53, 38.94], [-1.08, 7.81, 38.12], [-10.16, 8.89, 38.12], [-3.35, 9.44, 37.26], [-0.51, 9.44, 36.43], [-10.73, 7.26, 36.43], [-2.21, 7.25, 35.56], [-11.31, 0.19, 34.72], [-2.23, 10.0, 34.71], [-11.29, 8.32, 33.89], [-1.64, 6.17, 32.95], [-2.76, 8.35, 33.01], [-1.02, 10.5, 32.27], [-1.04, 7.94, 31.32], [-10.16, 8.93, 31.29], [-3.36, 9.39, 30.47], [-2.27, 4.5, 41.37], [-4.43, 3.48, 41.37], [-2.21, 1.81, 40.73], [-3.92, 10.54, 39.81], [-5.05, 1.8, 39.81], [-3.35, 3.99, 38.94], [-3.35, 1.26, 38.12], [-1.08, 2.35, 38.12], [-5.62, 2.89, 37.26], [-2.78, 2.89, 36.43], [-1.65, 0.71, 36.43], [-4.47, 0.73, 35.53], [-2.19, 4.52, 34.71], [-4.46, 3.43, 34.73], [-2.19, 1.82, 33.83], [-3.96, 10.5, 32.99], [-4.99, 1.81, 32.95], [-3.3, 3.97, 32.18], [-3.28, 1.21, 31.27], [-1.03, 2.34, 31.18], [-5.67, 2.82, 30.49], [-9.08, 6.68, 41.37], [-11.24, 5.66, 41.37], [-9.03, 3.99, 40.73], [-10.73, 1.81, 39.81], [-0.51, 3.98, 39.81], [-10.16, 6.17, 38.94], [-10.16, 3.44, 38.12], [-7.89, 4.53, 38.12], [-1.08, 5.08, 37.26], [-9.6, 5.08, 36.43], [-8.46, 2.9, 36.43], [-11.29, 2.91, 35.53], [-9.05, 6.74, 34.71], [-11.3, 5.6, 34.69], [-9.03, 4.0, 33.88], [-10.71, 1.84, 32.97], [-0.51, 4.01, 32.87], [-10.17, 6.12, 32.18], [-10.06, 3.44, 31.25], [-7.85, 4.5, 31.32], [-1.15, 5.41, 30.3], [-6.81, 2.32, 41.37], [-8.97, 1.3, 41.37], [-6.76, 10.53, 40.73], [-8.46, 8.36, 39.81], [-9.6, 10.52, 39.81], [-7.89, 1.8, 38.94], [-7.89, 9.99, 38.12], [-5.62, 0.17, 38.12], [-10.16, 0.71, 37.26], [-7.32, 0.71, 36.43], [-6.19, 9.44, 36.43], [-9.02, 9.44, 35.55], [-6.73, 2.32, 34.72], [-9.03, 1.24, 34.71], [-6.75, 10.53, 33.89], [-8.44, 8.35, 32.98], [-9.62, 10.52, 32.99], [-7.92, 1.82, 32.26], [-7.85, 9.97, 31.35], [-5.58, 0.06, 31.27], [-10.12, 0.73, 30.37]], "largest_force_eV_per_A": 0.049}, "notes_on_the_results": {"warnings": ["The joined cell has rearranged, moving an atom of Ge in GeSe by 4.6 Å, and another search could end elsewhere.", "The crystals have begun to react or mix, and the values include that. These atoms have lost at least half of their shortest bonds to their own crystal, and are bonded to the other: 2 Se of GeSe (from Ge to Cu) and 2 Ge of GeSe (from Se to Cu).", "The calculated cell of GeSe differs in shape from its measured one by over 5%, so the fit and the strains may not be the real crystal's."]}, "run_times": ["structure search with the learned potential PET-MAD and D3 (225 atoms): 1,068 s on 16 vCPUs (AMD EPYC).", "r²SCAN+rVV10 potentials and edges of a bulk crystal in our DFT code (8 atoms): 7 s on 16 vCPUs (AMD EPYC).", "HSE06 band edges of a bulk crystal in our DFT code (8 atoms): 10 s on 16 vCPUs (AMD EPYC).", "r²SCAN+rVV10 relaxation of a slab in our DFT code, 5 runs (105 to 225 atoms): 78 to 1,454 s each on 16 vCPUs (AMD EPYC, Intel Xeon).", "r²SCAN+rVV10 single point of a slab in our DFT code, 3 runs (120 to 225 atoms): 249 to 850 s each on 60 vCPUs (Intel Xeon).", "r²SCAN+rVV10 single point of a slab in our DFT code, 2 runs (105 atoms): 265 to 291 s each on 16 vCPUs (AMD EPYC, Intel Xeon)."]}